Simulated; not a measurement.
{"material": "amorphous Si₅₆Al₄₄ oxide", "family": "silicate glasses and oxynitrides", "design": {"base": "Si", "second": "Al", "second_percent": 44, "third": null, "third_percent": 0, "fourth": null, "fourth_percent": 0, "nitrogen": 0}, "nominal_atomic_percent": {"Al": 15.83, "O": 64.03, "Si": 20.14}, "method": "One cell of this glass, which learned potentials quenched from the melt and DFT then relaxed. One cell's values scatter about the glass's. Springs kept the hot anions from pairing. So fast a quench leaves more disorder than a real glass has, and the composition may really crystallise or unmix. VASP then calculated the cells in r²SCAN+rVV10 at one k-point, without spin. A cell counts as relaxed if no force is over 0.15 eV/Å. A learned potential proposes how the ions follow a strain or a field, and directions in which it slides are pinned. That can leave one cell's modulus a fifth too high. The moduli are Voigt's averages, an upper bound. Neighbours are counted within 1.32 times the cation's usual distance to its three nearest anions, and their means are over the cations. The mean bond length averages each kind of bond's median. The formation energy is from the elements' crystals and molecules, whose runs had their own cutoff and k-meshes, with no correction. The electrons' responses are plain r²SCAN's. The spectrum is of independent electrons on a finer mesh, with the empty bands raised by HSE06's shift. Tauc's line is fitted where α is 30,000 to 200,000 per cm, and no gap is given where it ends well below the cells' lowest transitions. The index is at 633 nm, from ε∞ in a finite field, with that spectrum's dispersion.", "check_against_measurements": {"summary": "Against measurements on dense films and bulk glasses of oxides and oxynitrides, this method's mean error, and its root-mean-square error in a change, were: density 1% low and 5% (45 cases); Young's modulus 18% low and 21% (29 cases); index 1% high and 3% (34 cases); dielectric constant κ 3% low and 37% (76 cases); Tauc gap 13% low and 23% (31 cases, and 1 with no value). Over amorphous materials of all sorts, they were 1% high and 2% for 50 bond lengths, and 1% high and 13% for 53 coordination numbers. No formation energy or thermal conductivity was compared.", "properties": {"density": {"bar": "met", "least_change_taken_as_resolved": "12%"}, "Young's modulus": {"bar": "missed, with an error in a change of 21% (23% among films), against a bar of 11% and 64% for predicting no change", "least_change_taken_as_resolved": "26%"}, "refractive index": {"bar": "missed, with an error in a change of 4.1% among films, against a bar of 3.5% and 19% for predicting no change", "least_change_taken_as_resolved": "7%"}, "dielectric constant κ": {"bar": "missed, with an error in a change of 37% (45% among films), against a bar of 15% and 90% for predicting no change", "least_change_taken_as_resolved": "57%"}, "Tauc gap": {"bar": "missed, with an error in a change of 23%, against a bar of 9% and 39% for predicting no change", "least_change_taken_as_resolved": "26%"}, "mean bond length": {"bar": "missed, with an error in a change of 2.7% among films, against a bar of 2% and 22% for predicting no change", "least_change_taken_as_resolved": "4%"}, "mean coordination number": {"bar": "missed, with an error in a change of 13% (15% among films), against a bar of 10% and 69% for predicting no change", "least_change_taken_as_resolved": "17%"}}}, "atoms_in_the_cell": {"Al": 16, "O": 66, "Si": 21}, "density_g_per_cm3": 2.307, "youngs_modulus_gpa": 74.403, "mean_coordination": 4.054, "mean_bond_length_angstrom": 1.688, "formation_energy_ev_per_atom": -3.024, "static_dielectric_constant": 4.422, "refractive_index": 1.493, "tauc_gap_ev": 6.652, "bulk_modulus_gpa": 47.953, "shear_modulus_gpa": 29.967, "electronic_dielectric_constant": 2.203, "hse06_gap_between_levels_at_gamma_ev": 5.949, "failures": [], "structure_from_the_learned_potential": {"cubic_cell_side_angstrom": 11.442, "positions_angstrom": {"Al": [[9.263, 9.82, 6.058], [4.057, 1.908, 8.557], [5.816, 4.574, 3.941], [10.939, 5.574, 4.96], [7.775, 1.816, 4.504], [8.217, 3.961, 5.879], [2.452, 8.85, 1.9], [5.33, 7.446, 4.697], [1.756, 5.497, 1.381], [10.686, 10.169, 3.877], [8.843, 4.22, 3.021], [4.781, 4.462, 1.131], [7.172, 10.136, 4.449], [5.188, 7.145, 8.553], [6.737, 6.493, 2.147], [8.13, 6.929, 9.538]], "O": [[2.102, 4.452, 2.702], [2.811, 4.336, 6.928], [10.194, 0.293, 10.501], [8.945, 9.813, 4.276], [11.189, 8.681, 7.959], [1.135, 2.246, 6.709], [8.613, 2.19, 6.11], [10.147, 7.769, 1.213], [6.929, 3.092, 9.384], [9.45, 11.29, 6.889], [7.31, 9.691, 6.221], [5.706, 9.185, 4.008], [0.719, 11.116, 7.411], [9.026, 8.16, 6.786], [4.159, 0.672, 0.588], [6.943, 7.727, 8.301], [4.424, 8.501, 7.808], [8.144, 7.908, 10.89], [7.66, 0.766, 10.762], [10.947, 6.468, 6.433], [10.966, 6.504, 3.477], [2.976, 0.798, 7.89], [3.35, 2.52, 10.057], [4.985, 4.81, 5.462], [5.244, 5.294, 8.059], [0.151, 9.097, 2.894], [2.743, 1.843, 2.348], [3.358, 5.497, 0.563], [3.978, 10.13, 5.662], [0.66, 4.346, 5.23], [2.825, 2.919, 4.749], [9.62, 4.413, 1.502], [8.773, 10.039, 0.664], [3.878, 7.467, 5.577], [5.279, 3.07, 0.298], [6.988, 3.388, 4.688], [0.722, 1.526, 9.21], [7.118, 5.572, 9.77], [9.314, 4.758, 4.723], [7.67, 7.921, 2.007], [10.792, 0.388, 3.47], [1.972, 8.863, 6.721], [7.383, 0.862, 8.106], [4.94, 2.896, 7.434], [7.251, 4.88, 2.688], [6.725, 7.174, 5.719], [4.223, 11.315, 3.184], [11.267, 2.484, 1.85], [11.062, 9.673, 5.584], [1.343, 7.266, 1.698], [4.572, 3.8, 2.817], [9.655, 6.656, 8.803], [5.326, 1.16, 9.739], [4.53, 7.044, 10.101], [9.696, 1.985, 8.507], [5.642, 6.047, 0.822], [9.065, 2.426, 3.393], [9.172, 0.959, 1.404], [0.55, 4.749, 0.449], [3.749, 8.135, 0.93], [2.274, 10.587, 1.557], [7.004, 0.365, 4.249], [7.69, 4.618, 7.341], [3.144, 8.903, 3.48], [10.486, 2.912, 10.816], [5.511, 6.35, 3.407]], "Si": [[0.594, 9.612, 6.926], [3.557, 8.751, 6.484], [4.441, 1.9, 11.046], [3.272, 0.346, 1.92], [4.44, 4.324, 6.861], [6.763, 4.521, 8.642], [7.36, 8.153, 6.775], [1.805, 3.493, 5.907], [4.182, 9.959, 4.056], [10.179, 1.508, 2.528], [10.677, 1.691, 9.786], [11.273, 7.606, 2.365], [8.824, 1.188, 7.411], [8.692, 8.412, 0.839], [1.411, 1.072, 7.803], [10.857, 3.682, 0.768], [10.327, 7.361, 7.564], [6.928, 1.482, 9.519], [8.946, 0.092, 0.082], [2.983, 3.22, 3.177], [4.294, 6.861, 0.19]]}}, "structure_relaxed_by_dft": {"cubic_cell_side_angstrom": 11.434, "positions_angstrom": {"Al": [[9.248, 9.809, 6.047], [4.058, 1.898, 8.554], [5.81, 4.571, 3.941], [10.931, 5.572, 4.95], [7.766, 1.813, 4.496], [8.214, 3.957, 5.873], [2.456, 8.844, 1.881], [5.321, 7.427, 4.699], [1.757, 5.507, 1.381], [10.675, 10.167, 3.879], [8.834, 4.221, 3.019], [4.785, 4.462, 1.137], [7.166, 10.119, 4.432], [5.189, 7.14, 8.547], [6.736, 6.49, 2.148], [8.122, 6.921, 9.539]], "O": [[2.094, 4.453, 2.698], [2.808, 4.346, 6.918], [10.188, 0.29, 10.49], [8.937, 9.795, 4.264], [11.178, 8.678, 7.963], [1.148, 2.244, 6.71], [8.602, 2.186, 6.102], [10.144, 7.764, 1.207], [6.925, 3.09, 9.385], [9.43, 11.27, 6.888], [7.299, 9.677, 6.205], [5.697, 9.164, 4.008], [0.706, 11.116, 7.402], [9.018, 8.158, 6.786], [4.165, 0.663, 0.585], [6.941, 7.71, 8.298], [4.43, 8.499, 7.802], [8.132, 7.902, 10.89], [7.654, 0.766, 10.76], [10.94, 6.475, 6.418], [10.975, 6.491, 3.463], [2.977, 0.78, 7.901], [3.351, 2.523, 10.048], [4.992, 4.818, 5.463], [5.248, 5.293, 8.053], [0.146, 9.096, 2.898], [2.744, 1.844, 2.34], [3.364, 5.495, 0.577], [3.971, 10.123, 5.65], [0.65, 4.338, 5.226], [2.822, 2.913, 4.746], [9.609, 4.415, 1.501], [8.771, 10.034, 0.666], [3.869, 7.46, 5.578], [5.279, 3.069, 0.305], [6.982, 3.387, 4.684], [0.729, 1.527, 9.213], [7.11, 5.567, 9.776], [9.305, 4.763, 4.717], [7.671, 7.919, 2.021], [10.784, 0.4, 3.487], [1.969, 8.865, 6.722], [7.372, 0.867, 8.096], [4.929, 2.894, 7.433], [7.24, 4.874, 2.682], [6.722, 7.158, 5.714], [4.224, 11.301, 3.17], [11.265, 2.496, 1.857], [11.049, 9.664, 5.581], [1.346, 7.273, 1.683], [4.565, 3.803, 2.82], [9.644, 6.649, 8.801], [5.322, 1.157, 9.733], [4.524, 7.021, 10.088], [9.692, 1.983, 8.498], [5.65, 6.045, 0.819], [9.054, 2.433, 3.393], [9.177, 0.964, 1.405], [0.554, 4.755, 0.446], [3.766, 8.135, 0.935], [2.262, 10.58, 1.546], [7.009, 0.355, 4.231], [7.691, 4.612, 7.338], [3.128, 8.895, 3.471], [10.471, 2.913, 10.811], [5.5, 6.345, 3.4]], "Si": [[0.587, 9.61, 6.925], [3.552, 8.751, 6.483], [4.441, 1.898, 11.041], [3.269, 0.344, 1.911], [4.438, 4.326, 6.858], [6.763, 4.518, 8.642], [7.351, 8.143, 6.773], [1.803, 3.495, 5.903], [4.177, 9.944, 4.044], [10.174, 1.519, 2.536], [10.672, 1.693, 9.78], [11.272, 7.607, 2.359], [8.816, 1.186, 7.404], [8.689, 8.41, 0.843], [1.413, 1.069, 7.805], [10.849, 3.689, 0.766], [10.319, 7.355, 7.561], [6.924, 1.479, 9.515], [8.944, 0.094, 0.086], [2.978, 3.221, 3.173], [4.299, 6.856, 0.189]]}}, "run_times": ["melt and quench on the learned potential PET-MAD-S 1.6 (with VASP's single points, to correct its pressure), 6 runs (100 to 103 atoms): 3,738 to 7,213 s each on 4 vCPUs (AMD EPYC, Intel Xeon).", "r²SCAN+rVV10 relaxation in VASP, 6 runs (100 to 103 atoms): 244 to 468 s each on 16 vCPUs (AMD EPYC).", "r²SCAN response to a field in VASP, 4 runs (100 to 103 atoms): 892 to 1,540 s each on 16 vCPUs (AMD EPYC).", "r²SCAN response to a field in VASP (again, by damped steps, as the Born charges had missed their sum rule), 4 runs (100 to 103 atoms): 1,380 to 2,627 s each on 16 vCPUs (AMD EPYC, Intel Xeon).", "r²SCAN+rVV10 force constants in VASP, 4 runs (100 to 103 atoms): 452 to 737 s each on 16 vCPUs (AMD EPYC).", "r²SCAN+rVV10 elastic constants in VASP, 6 runs (100 to 103 atoms): 549 to 1,084 s each on 16 vCPUs (AMD EPYC, Intel Xeon).", "HSE06 levels in VASP, 4 runs (100 to 103 atoms): 92 to 136 s each on 16 vCPUs (AMD EPYC, Intel Xeon).", "r²SCAN optical spectrum in VASP, 4 runs (100 to 103 atoms): 300 to 641 s each on 16 vCPUs (Intel Xeon)."]}